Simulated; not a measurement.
{"formula": "Cr2GeS4", "space_group": "Fd-3m", "property": "plasma frequency and Fermi velocity", "method": {"name": "r²SCAN", "program": "The DFT code and BoltzTraP2 26.3.1", "known_error": "In our tests on 28 metals, its plasma frequencies missed the measured ones by 13% in the median and were mostly too high, most of all in the magnets Fe and FeSn, at 1.7 and 2.6 times the measured."}, "notes": ["BoltzTraP2 interpolated the bands from 84 irreducible k-points. The sums over the Fermi surface are at 300 K, without spin–orbit coupling. The plasma frequency is Drude's, unscreened. All electrons are taken to have one mean free path λ, which isn't calculated. Correlations that make electrons heavier are left out.", "These are the figures of the magnetic order that is given, and can change much with that order.", "The remaining notes are on the crystal's structure and ground state.", "Without a U, r²SCAN can turn an insulating sulfide or selenide with moments into a metal, as r²SCAN did GaV₄S₈ in our tests, though most such metals had no gap in HSE06 either.", "r²SCAN can give a metal moments that are too large, or that the real one lacks, and can choose the wrong order."], "values": {"plasma_frequency_eV": 1.88, "rms_fermi_velocity_1e5_m_per_s": 2.68, "resistivity_times_mean_free_path_1e-16_ohm_m2": 38.4, "spin_polarisation_of_current_percent": 100}, "structure": {"origin_choice": 2, "cell": {"a": 10.28}, "sites": [["Cr", "16c", 0, 0, 0], ["Ge", "8b", 0.375, 0.375, 0.375], ["S", "32e", 0.2356, 0.2356, 0.2356]], "relaxed_in": "r²SCAN", "starting_structure": "a calculated one from the Open Quantum Materials Database"}, "ground_state": {"method": "r²SCAN", "program": "dft", "energy_above_hull_meV_per_atom": 86, "magnetic_order": "ferromagnetic"}, "notes_on_the_results": {"notes": ["The mean plasma frequency is 1.88 eV for the majority spin and 0.00 eV for the minority spin, which add in squares. In these sums the two spins have 0.37 and 0.00 states per eV and atom. With one relaxation time, the current's spin polarisation is 100%, in favour of the majority spin."]}, "run_times": {"this_property": ["r²SCAN single point with band energies, 5 runs (14 atoms, 8×8×8 k-mesh, spin-polarised): from 14 s (bands at 20 k-points) to 57 s (bands at 320 k-points) on 16 vCPUs (AMD EPYC), summing to 2.4 min.", "BoltzTraP2, band interpolation and Boltzmann transport, 3 runs (14 atoms): from 3 s (8 bands, 20 irreducible k-points) to 4 s (10 bands, 84 irreducible k-points) on 4 vCPUs (AMD EPYC), summing to 10 s.", "Together these used 39 vCPU-minutes."]}}